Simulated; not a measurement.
{"formula": "C14H13N3O7", "space_group": "P-1", "property": "relaxed structure and formation energy", "method": {"name": "r²SCAN+rVV10", "program": "dft", "known_error": "On molecular and organic crystals with hydrogen in our tests, none with a Hubbard U, it put 14 formation energies 0.1 eV per atom below their measured enthalpies, and made volumes 5% too small, on average. Its competing phases and elements may have used any of our builds. Put on one zero, their energies agreed within 0.13 meV per atom in nine of ten, but about one magnetic run in fifty ended in another state."}, "notes": ["The hull is built from a list of measured and predicted phases of these elements, in the same method. Most of those were relaxed by a learned potential and then loosely by DFT, which in a few left the potential's cell as it was.", "The formation energy leaves out zero-point energy, which matters with so much hydrogen, and in our tests those of compounds rich in N–H bonds lay 0.06 to 0.19 eV per atom below their measured enthalpies.", "The cohesive energy is relative to free atoms, and not to free molecules.", "An organic compound can lie far above the hull and still keep, since its bonds change only over high barriers.", "The groups are judged by their atoms' distances, and leave out bonds to metals.", "A label such as C1 counts that element's sites, in the structure's order.", "The formation energy is relative to graphite, H₂ molecules, O₂ molecules and N₂ molecules.", "Our list of phases has no other structure of this formula, so none was compared.", "In a crystal of molecules, the gap in r²SCAN+rVV10 was typically 35 to 45% narrower than by G₀W₀ in our tests."], "structure": {"cell": {"a": 6.801, "b": 10.567, "c": 11.16, "alpha": 110.12, "beta": 104.66, "gamma": 103.85}, "sites": [["C", "2i", 0.0119, 0.1929, 0.1843], ["C", "2i", 0.0034, 0.5988, 0.3836], ["C", "2i", 0.038, 0.8899, 0.7406], ["C", "2i", 0.0643, 0.648, 0.198], ["C", "2i", 0.0986, 0.8581, 0.9552], ["C", "2i", 0.1447, 0.4477, 0.8898], ["C", "2i", 0.1395, 0.6722, 0.3354], ["C", "2i", 0.2057, 0.4975, 0.7044], ["C", "2i", 0.2112, 0.0304, 0.8223], ["C", "2i", 0.2593, 0.9939, 0.0268], ["C", "2i", 0.28, 0.52, 0.8409], ["C", "2i", 0.2841, 0.1232, 0.7556], ["C", "2i", 0.3153, 0.0803, 0.9609], ["C", "2i", 0.3687, 0.7699, 0.4289], ["H", "2i", 0.0662, 0.9712, 0.5922], ["H", "2i", 0.0558, 0.7927, 0.0074], ["H", "2i", 0.0609, 0.6179, 0.4905], ["H", "2i", 0.1726, 0.7037, 0.1608], ["H", "2i", 0.203, 0.4658, 0.9962], ["H", "2i", 0.3108, 0.5546, 0.6664], ["H", "2i", 0.3252, 0.2542, 0.5186], ["H", "2i", 0.3887, 0.8031, 0.5364], ["H", "2i", 0.4444, 0.5916, 0.9095], ["H", "2i", 0.4206, 0.8654, 0.4109], ["H", "2i", 0.4426, 0.1858, 0.0188], ["H", "2i", 0.4585, 0.314, 0.6874], ["H", "2i", 0.4626, 0.59, 0.3958], ["O", "2i", 0.059, 0.1512, 0.3861], ["O", "2i", 0.1837, 0.0688, 0.6213], ["O", "2i", 0.242, 0.3855, 0.1767], ["O", "2i", 0.2796, 0.3897, 0.3761], ["O", "2i", 0.3198, 0.9728, 0.2301], ["O", "2i", 0.4305, 0.2415, 0.8193], ["O", "2i", 0.4943, 0.8269, 0.7661], ["N", "2i", 0.1874, 0.3308, 0.2499], ["N", "2i", 0.368, 0.0495, 0.1726], ["N", "2i", 0.477, 0.3077, 0.5966]], "relaxed_in": "r²SCAN+rVV10", "before_relaxation": {"source": "a measured one from the Crystallography Open Database", "space_group": "P-1", "cell": {"a": 7.118, "b": 10.953, "c": 11.427, "alpha": 109.06, "beta": 106.58, "gamma": 105.61}, "sites": [["C", "2i", 0.0152, 0.1874, 0.1831], ["C", "2i", 0.0235, 0.6018, 0.3812], ["C", "2i", 0.032, 0.8903, 0.7423], ["C", "2i", 0.0723, 0.6485, 0.2008], ["C", "2i", 0.0962, 0.8633, 0.9556], ["C", "2i", 0.1383, 0.4425, 0.884], ["C", "2i", 0.1548, 0.6709, 0.3357], ["C", "2i", 0.1855, 0.4895, 0.7043], ["C", "2i", 0.2078, 0.0291, 0.8242], ["C", "2i", 0.2604, 0.996, 0.0265], ["C", "2i", 0.2659, 0.5109, 0.8364], ["C", "2i", 0.2788, 0.1195, 0.7581], ["C", "2i", 0.3165, 0.0787, 0.9615], ["C", "2i", 0.3867, 0.7648, 0.4269], ["H", "2i", 0.057, 0.984, 0.605], ["H", "2i", 0.06, 0.8058, 0.0009], ["H", "2i", 0.0773, 0.6166, 0.4754], ["H", "2i", 0.1653, 0.6962, 0.1678], ["H", "2i", 0.1964, 0.4586, 0.9789], ["H", "2i", 0.2729, 0.539, 0.6691], ["H", "2i", 0.325, 0.269, 0.531], ["H", "2i", 0.4092, 0.7908, 0.52], ["H", "2i", 0.4146, 0.5732, 0.8945], ["H", "2i", 0.4263, 0.8507, 0.416], ["H", "2i", 0.4297, 0.1716, 0.0112], ["H", "2i", 0.456, 0.304, 0.687], ["H", "2i", 0.491, 0.603, 0.384], ["O", "2i", 0.0669, 0.1509, 0.3842], ["O", "2i", 0.1757, 0.0672, 0.6268], ["O", "2i", 0.2433, 0.3804, 0.181], ["O", "2i", 0.2845, 0.3851, 0.3743], ["O", "2i", 0.3253, 0.9771, 0.228], ["O", "2i", 0.4277, 0.2346, 0.8215], ["O", "2i", 0.4849, 0.8286, 0.7666], ["N", "2i", 0.1912, 0.3255, 0.2503], ["N", "2i", 0.3734, 0.051, 0.1721], ["N", "2i", 0.4718, 0.3075, 0.6046]]}}, "values": {"formation_energy_eV_per_atom": -0.264, "energy_above_hull_meV_per_atom": 366, "cohesive_energy_eV_per_atom": 4.93, "band_gap_eV": 2.24, "gap_is_direct": false, "least_direct_gap_eV": 2.26, "density_g_per_cm3": 1.64, "volume_Å3_per_atom": 9.19, "magnetic_order": "none", "covalent_groups_of_non_metals_per_formula_unit": {"C7H3N2O7": 1, "C7H10N": 1}, "dimensions_of_bonding": 0, "is_polar": false, "nearest_neighbours_Å": {"H–N": 1.03, "H–O": 1.03, "C–H": 1.08, "C–O": 1.22, "O–N": 1.23, "C–C": 1.37}, "neighbours": {"C1 and C10": "2 C at 1.38 to 1.44 Å and 1 N at 1.44 Å", "C2, C4, C5, C6, C8, C11 and C13": "1 H at 1.08 to 1.09 Å and 2 C at 1.37 to 1.40 Å (C–C–C 119 to 120°)", "C3": "1 O at 1.26 Å and 2 C at 1.44 and 1.45 Å", "C7 and C9": "3 C at 1.37 to 1.50 Å", "C12": "2 O at 1.22 and 1.32 Å (121° apart) and 1 C at 1.49 Å", "C14": "2 H at 1.09 Å (109° apart), 1 C at 1.50 Å and 1 N at 1.50 Å (C–C–N 110°)", "H1": "1 O at 1.03 Å, facing 1 O at 1.50 Å (O–H···O 155°)", "H2, H3, H4, H5, H6, H8, H9, H10 and H11": "1 C at 1.08 to 1.09 Å", "H7 and H12": "1 N at 1.03 Å, facing 1 O at 1.80 to 1.91 Å (N–H···O 154 to 176°)", "H13": "1 N at 1.03 Å, facing 1 O at 2.09 Å (N–H···O 168°)", "O1 and O6": "1 C at 1.22 to 1.26 Å", "O2": "1 H at 1.03 Å and 1 C at 1.32 Å", "O3, O4, O5 and O7": "1 N at 1.23 to 1.24 Å", "N1 and N2": "2 O at 1.23 to 1.24 Å (122 to 123° apart) and 1 C at 1.44 Å", "N3": "3 H at 1.03 Å and 1 C at 1.50 Å"}, "lowest_mixture_of_other_formulas": [{"formula": "NH4HCO3", "space_group": "Pccn", "share_of_atoms": 0.54, "formation_energy_eV_per_atom": -0.965, "structure_is_from": "the Materials Project"}, {"formula": "C", "share_of_atoms": 0.311}, {"formula": "NH4CH2O2N", "space_group": "Ibam", "share_of_atoms": 0.149, "formation_energy_eV_per_atom": -0.731, "structure_is_from": "the Materials Project"}], "energy_above_that_mixture_meV_per_atom": 366}, "measured": ["Measured at 295 K: a = 7.118 Å, b = 10.953 Å, c = 11.427 Å, α = 109.06°, β = 106.58° and γ = 105.61° (Acta Crystallographica E, 2002; COD 2201631). The relaxed volume is 8.1% smaller. In the measured cell, the relaxed fractional coordinates put every atom but H within 0.16 Å of its measured place, and every H within 0.31 Å. A measured place of H is often rough, above all where it was found with X-rays, which hardly see H and put it too near the atom that it is bonded to."], "notes_on_the_results": {"notes": ["DFT reaches this structure both by itself and after a learned potential has taken the relaxation's first steps. No distortion of lower symmetry was looked for, except any that an order of spins or orbitals brings, so the crystal may be unstable against one.", "Its volume ends 8% smaller than in the measured structure from which it began. The calculation leaves out thermal and zero-point expansion.", "The strongest bonds, judged by their lengths, form separate C₇H₃O₇N₂ and C₇H₁₀N groups, and the shortest contact between those is H–O at 1.80 Å. Between atoms other than H it is O–O at 2.80 Å.", "No moments survive from a start with parallel spins.", "The band gap is indirect, from the zone-boundary point k = (0.5, −0.5, 0) to a point near k = (0.24, 0.1, −0.13). The least direct gap lies at the zone-boundary point k = (0.5, −0.5, 0). Here k is in the reciprocal axes of the conventional cell."]}, "run_times": {"relaxation_and_ground_state": ["The learned potential PET-MAD, first guess at the structure, which DFT may not use (74 atoms): 55 s on 4 vCPUs (AMD EPYC).", "r²SCAN+rVV10 single point, 2 runs (74 atoms, 12 k-points, spin-polarised): 11 to 14 s each on 16 vCPUs (AMD EPYC).", "r²SCAN+rVV10 relaxation, 5 runs (74 atoms): from 13 s (12 k-points, 5 steps) to 62 s (12 k-points, 11 steps) on 16 vCPUs, summing to 2.6 min.", "r²SCAN+rVV10 single point with band energies, 3 runs (74 atoms, 12 k-points): from 25 s (bands at 15 k-points) to 57 s (bands at 78 k-points) on 16 vCPUs (Intel Xeon), summing to 2.0 min.", "Together these used 85 vCPU-minutes."]}}